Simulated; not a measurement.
{"material": "amorphous Al₀.₉Hf₀.₁O₁.₁₃N₀.₂₈ on Si", "family": "amorphous insulators on silicon, germanium and other cubic channels", "design": {"channel": "Si", "host": "Al", "guest": "Hf", "share": 0.1, "nitrogen": 0.2}, "what": "one periodic stack of amorphous Al₀.₉Hf₀.₁O₁.₁₃N₀.₂₈ and Si(001), with two interfaces", "formula": "Al51Hf6N19O76Si88", "method": "A stack is periodic, with two abrupt interfaces on Si(001), and has no native oxide, interlayer, hydrogen or fixed charge. The insulator has just enough extra anions to take the electrons of the faces' cut bonds. The insulator was melted and quenched between the faces by the learned potential PET-MAD, with every mass set to 25 u, under restraints that keep the channel whole, its back bonds free of anions, the anions apart and the film unpolarised. Then r²SCAN relaxed it for up to about eight steps at one k-point, with the channel's inner planes held, and lined up the two sides by the potentials at their atoms. The insulator's edges are medians over 6 cells of the glass alone, which PET-MAD quenched and r²SCAN relaxed. They are from PBE0 with 1/ε∞ of exact exchange, in one snapshot of PET-MAD's zero-point and 300 K vibrations. The channel's edges are HSE06's at r²SCAN's lattice, with the valence edge raised as spin–orbit coupling raises r²SCAN's. The code is our DFT code, but for the channel's lattice and spin–orbit shift and the glass's ε∞, which are VASP's.", "check_against_measurements": {"summary": "This method failed its check, against internal photoemission from one group on 12 channels and photoemission from seven groups on silicon. Between channels, a change in the insulator's conduction edge over the channel's valence edge was 0.68 eV off (root mean square), where 0.5 was allowed and predicting no change gives 0.70. A change of insulator was 0.69 eV off for electrons, against 0.64, and 0.87 for holes, against 0.92. Without silica, both were about twice as far off as predicting no change. Against internal photoemission, the conduction edges of insulators other than silica lay 0.5 eV too low on silicon, on average, and 0.5 eV too high on germanium. Barriers for holes were 0.7 eV too high on average, and Al₂O₃'s and HfO₂'s on silicon 0.9 to 2.3 eV too high. Nine of the alloy channels weren't compared, SiGe among them. The channel's gap, which the barrier for electrons subtracts, is unchecked, as are the density, the permittivity and the bonds.", "properties": {}}, "caveats": ["The potential feels no long-range field, and it sets where the ions near the interface end up, and so the interface's dipole. Melting eight pairs again in r²SCAN moved their mean barriers by up to 0.7 eV, and the standard errors leave that out.", "A stack has a gap if r²SCAN gives it over 0.3 eV at its one k-point. The others are averaged in, and the mean is unsound if they are the majority.", "By our own rule, a cell is partly crystallised if its cations' strongest Bragg peak is over half a perfect crystal's. Glassy ones have 0.15 to 0.4 of it, and some lie between.", "The hybrid's gaps of these glasses can miss those of real films by about 2 eV either way. Silica's is 9.9 eV against a measured 8.9 (Afanas'ev and Stesmans, 2000)."], "why_null": "On silicon, melts by this potential put the conduction edges of Al₂O₃, AlN and ZrO₂ 0.9 to 1.7 eV below those from internal photoemission, so such melts' barriers are left null where the cations are mostly Al or mostly Zr.", "against_photoemission": "This very pair wasn't compared. In the check's Al₂O₃ on Si, the insulator's conduction edge over the channel's valence edge is 1.37 eV below the median of 4 series of measurements (whose values span 0.6 eV), and the barrier for holes is 1.87 eV above the median of 6 series of measurements (whose values span 1.0 eV). Nitrogen moves the valence edge, and this design may miss by another amount.", "this_stack": {"electron_barrier_ev": null, "hole_barrier_ev": null, "r2scan_gap_at_one_k_point_ev": 1.142}, "mean_of_all_stacks": {"electron_barrier_ev": null, "hole_barrier_ev": null, "percent_with_a_gap": 100.0}, "partly_crystallised": false, "strongest_bragg_peak_of_the_cations": 0.159, "mean_atom_of_the_channel_faces": {"bonds_to_insulator_anions": 2.0, "bonds_to_insulator_cations": 0.125, "bonds_along_the_face": 0.0, "share_with_under_four_bonds": 0.0}, "largest_force_left_ev_angstrom": 0.223, "quench_ps": 13.8, "structure_from_learned_potential": {"lattice_angstrom": [[10.88, 0.0, 0.0], [0.0, 10.88, 0.0], [0.0, 0.0, 32.114]], "sites_fractional": [["Si", 0.0417, 0.0218, 0.4267], ["Si", 0.2374, 0.2396, 0.4281], ["Si", 0.0128, 0.5247, 0.4236], ["Si", 0.2213, 0.7313, 0.4242], ["Si", 0.5291, 0.0332, 0.4223], ["Si", 0.7363, 0.2377, 0.4177], ["Si", 0.5168, 0.5374, 0.4307], ["Si", 0.7368, 0.733, 0.421], ["Si", 0.1287, 0.3794, 0.3844], ["Si", 0.3761, 0.133, 0.3828], ["Si", 0.1338, 0.8814, 0.3804], ["Si", 0.3696, 0.6236, 0.384], ["Si", 0.615, 0.3837, 0.3835], ["Si", 0.8848, 0.1208, 0.3829], ["Si", 0.6266, 0.8785, 0.3818], ["Si", 0.87, 0.6208, 0.3788], ["Si", 0.0022, 0.2535, 0.3405], ["Si", 0.2574, 0.0044, 0.3387], ["Si", 0.0018, 0.7525, 0.3396], ["Si", 0.2521, 0.499, 0.3396], ["Si", 0.4988, 0.2555, 0.3394], ["Si", 0.7549, 0.0, 0.3394], ["Si", 0.4969, 0.7514, 0.3407], ["Si", 0.7453, 0.4956, 0.3384], ["Si", 0.125, 0.125, 0.2964], ["Si", 0.375, 0.375, 0.2964], ["Si", 0.125, 0.625, 0.2964], ["Si", 0.375, 0.875, 0.2964], ["Si", 0.625, 0.125, 0.2964], ["Si", 0.875, 0.375, 0.2964], ["Si", 0.625, 0.625, 0.2964], ["Si", 0.875, 0.875, 0.2964], ["Si", 0.0, 0.0, 0.2541], ["Si", 0.25, 0.25, 0.2541], ["Si", 0.0, 0.5, 0.2541], ["Si", 0.25, 0.75, 0.2541], ["Si", 0.5, 0.0, 0.2541], ["Si", 0.75, 0.25, 0.2541], ["Si", 0.5, 0.5, 0.2541], ["Si", 0.75, 0.75, 0.2541], ["Si", 0.125, 0.375, 0.2117], ["Si", 0.375, 0.125, 0.2117], ["Si", 0.125, 0.875, 0.2117], ["Si", 0.375, 0.625, 0.2117], ["Si", 0.625, 0.375, 0.2117], ["Si", 0.875, 0.125, 0.2117], ["Si", 0.625, 0.875, 0.2117], ["Si", 0.875, 0.625, 0.2117], ["Si", 0.0, 0.25, 0.1694], ["Si", 0.25, 0.0, 0.1694], ["Si", 0.0, 0.75, 0.1694], ["Si", 0.25, 0.5, 0.1694], ["Si", 0.5, 0.25, 0.1694], ["Si", 0.75, 0.0, 0.1694], ["Si", 0.5, 0.75, 0.1694], ["Si", 0.75, 0.5, 0.1694], ["Si", 0.125, 0.125, 0.127], ["Si", 0.375, 0.375, 0.127], ["Si", 0.125, 0.625, 0.127], ["Si", 0.375, 0.875, 0.127], ["Si", 0.625, 0.125, 0.127], ["Si", 0.875, 0.375, 0.127], ["Si", 0.625, 0.625, 0.127], ["Si", 0.875, 0.875, 0.127], ["Si", 0.0017, 0.9964, 0.0853], ["Si", 0.2487, 0.2549, 0.082], ["Si", 0.0013, 0.4958, 0.0829], ["Si", 0.2482, 0.7542, 0.0839], ["Si", 0.4952, 0.0024, 0.0843], ["Si", 0.7516, 0.2505, 0.0839], ["Si", 0.4916, 0.5031, 0.086], ["Si", 0.7519, 0.7517, 0.0836], ["Si", 0.121, 0.3731, 0.0356], ["Si", 0.3728, 0.1278, 0.0401], ["Si", 0.1258, 0.8799, 0.0404], ["Si", 0.3678, 0.6249, 0.0416], ["Si", 0.6093, 0.3722, 0.0457], ["Si", 0.8847, 0.1221, 0.0428], ["Si", 0.624, 0.8812, 0.0425], ["Si", 0.8739, 0.6186, 0.0409], ["Si", 0.022, 0.2142, 0.993], ["Si", 0.2319, 0.0251, 0.9962], ["Si", 0.0086, 0.7394, 0.0002], ["Si", 0.224, 0.5275, 0.9947], ["Si", 0.5112, 0.2382, 0.9966], ["Si", 0.7265, 0.0355, 0.0026], ["Si", 0.5257, 0.7233, 0.0047], ["Si", 0.7193, 0.5059, 0.0039], ["O", 0.5321, 0.9439, 0.9024], ["Al", 0.6121, 0.0691, 0.8043], ["Al", 0.2396, 0.2956, 0.7445], ["N", 0.7003, 0.8275, 0.7096], ["O", 0.9856, 0.0696, 0.8014], ["O", 0.8669, 0.2745, 0.5393], ["Al", 0.6661, 0.5837, 0.83], ["Al", 0.9776, 0.3495, 0.8765], ["O", 0.6406, 0.7016, 0.6264], ["O", 0.07, 0.9715, 0.8944], ["O", 0.7696, 0.1374, 0.6], ["O", 0.019, 0.9365, 0.4674], ["O", 0.1223, 0.4161, 0.7496], ["Hf", 0.9836, 0.1645, 0.5829], ["Hf", 0.2086, 0.8826, 0.859], ["Al", 0.3448, 0.2608, 0.8198], ["Al", 0.208, 0.1133, 0.6554], ["Al", 0.5295, 0.6113, 0.6558], ["Al", 0.8677, 0.852, 0.7213], ["O", 0.902, 0.8103, 0.7732], ["O", 0.6604, 0.3322, 0.7382], ["O", 0.739, 0.4325, 0.9601], ["O", 0.308, 0.2306, 0.6302], ["O", 0.5703, 0.9913, 0.6573], ["Al", 0.0657, 0.8179, 0.5634], ["Al", 0.4217, 0.9106, 0.7634], ["O", 0.9039, 0.7299, 0.6845], ["Al", 0.9907, 0.4495, 0.7787], ["Al", 0.7175, 0.2378, 0.5607], ["O", 0.8165, 0.9062, 0.6359], ["O", 0.8148, 0.8866, 0.8877], ["O", 0.4827, 0.6054, 0.563], ["O", 0.1083, 0.6333, 0.9781], ["O", 0.6649, 0.3837, 0.5826], ["Al", 0.3503, 0.4169, 0.5029], ["O", 0.6094, 0.5826, 0.7049], ["O", 0.7792, 0.5108, 0.5118], ["Al", 0.1302, 0.5971, 0.9209], ["O", 0.3524, 0.9152, 0.7125], ["Hf", 0.4573, 0.1637, 0.8898], ["O", 0.3621, 0.0653, 0.5583], ["Al", 0.3024, 0.218, 0.5724], ["Al", 0.5736, 0.7677, 0.5737], ["O", 0.9239, 0.3267, 0.6203], ["O", 0.0767, 0.2193, 0.8763], ["Hf", 0.5213, 0.0136, 0.5268], ["O", 0.9957, 0.4632, 0.4753], ["O", 0.1454, 0.2239, 0.566], ["Al", 0.9871, 0.6247, 0.8551], ["O", 0.6054, 0.1701, 0.5312], ["O", 0.1358, 0.1335, 0.4411], ["O", 0.69, 0.6614, 0.7794], ["Al", 0.147, 0.1078, 0.9102], ["O", 0.4791, 0.9972, 0.468], ["O", 0.1772, 0.1708, 0.7086], ["Al", 0.5068, 0.451, 0.5811], ["Al", 0.6392, 0.9845, 0.708], ["N", 0.1363, 0.1266, 0.9686], ["O", 0.9294, 0.2536, 0.9546], ["Al", 0.9379, 0.376, 0.6722], ["Al", 0.6378, 0.5946, 0.499], ["O", 0.2882, 0.0579, 0.8844], ["Al", 0.3111, 0.9243, 0.5843], ["O", 0.3057, 0.9496, 0.9605], ["O", 0.2957, 0.3051, 0.4693], ["Al", 0.4936, 0.8476, 0.8539], ["Al", 0.7377, 0.8002, 0.8495], ["O", 0.2352, 0.5352, 0.516], ["N", 0.3473, 0.3112, 0.8729], ["O", 0.8022, 0.3055, 0.4557], ["O", 0.8222, 0.7804, 0.4591], ["O", 0.0522, 0.7838, 0.6216], ["O", 0.9874, 0.9679, 0.7243], ["O", 0.7606, 0.0834, 0.7113], ["N", 0.1851, 0.6736, 0.7021], ["O", 0.6378, 0.1331, 0.4327], ["Al", 0.5552, 0.3236, 0.7872], ["O", 0.82, 0.3177, 0.8832], ["Al", 0.799, 0.4371, 0.6123], ["O", 0.2304, 0.8096, 0.5553], ["O", 0.5531, 0.0076, 0.7549], ["N", 0.4761, 0.5203, 0.4846], ["O", 0.392, 0.3349, 0.7711], ["O", 0.0422, 0.5027, 0.672], ["Al", 0.1691, 0.5104, 0.7074], ["O", 0.6307, 0.6222, 0.9943], ["O", 0.591, 0.715, 0.8546], ["O", 0.3925, 0.3491, 0.5539], ["Al", 0.7591, 0.7647, 0.6573], ["N", 0.9491, 0.335, 0.8168], ["O", 0.028, 0.4978, 0.8902], ["N", 0.9918, 0.7021, 0.5265], ["N", 0.6351, 0.6353, 0.4432], ["O", 0.3909, 0.9119, 0.8166], ["O", 0.4492, 0.7469, 0.7541], ["Hf", 0.3586, 0.6942, 0.5198], ["O", 0.484, 0.8209, 0.5263], ["Al", 0.8384, 0.6334, 0.546], ["O", 0.9503, 0.8045, 0.9603], ["N", 0.6495, 0.1664, 0.988], ["Al", 0.777, 0.3155, 0.8296], ["Al", 0.3512, 0.3815, 0.9225], ["Al", 0.6956, 0.0034, 0.6156], ["Al", 0.9791, 0.9372, 0.6247], ["Al", 0.8638, 0.3797, 0.4967], ["O", 0.0163, 0.5939, 0.8017], ["O", 0.2947, 0.7616, 0.4674], ["Al", 0.3637, 0.3642, 0.6543], ["N", 0.0381, 0.0881, 0.6466], ["O", 0.2874, 0.9815, 0.6364], ["N", 0.6489, 0.4224, 0.8204], ["N", 0.0056, 0.9759, 0.5701], ["O", 0.7365, 0.181, 0.7946], ["Al", 0.0134, 0.1184, 0.7024], ["O", 0.4355, 0.7342, 0.6721], ["Al", 0.3277, 0.7487, 0.7126], ["O", 0.7705, 0.9876, 0.9569], ["N", 0.4572, 0.275, 0.9477], ["N", 0.083, 0.7323, 0.8861], ["O", 0.7873, 0.4433, 0.6693], ["Al", 0.019, 0.9308, 0.7796], ["Al", 0.0893, 0.582, 0.4994], ["O", 0.3569, 0.7999, 0.8849], ["Al", 0.6029, 0.7142, 0.738], ["N", 0.2571, 0.5016, 0.943], ["Hf", 0.7506, 0.2622, 0.9404], ["O", 0.6362, 0.9314, 0.5716], ["N", 0.4716, 0.4672, 0.6359], ["O", 0.478, 0.758, 0.9595], ["N", 0.8236, 0.6553, 0.8435], ["Al", 0.0511, 0.678, 0.6657], ["O", 0.8592, 0.5129, 0.7499], ["O", 0.4396, 0.844, 0.6029], ["Al", 0.7769, 0.2136, 0.7404], ["O", 0.8556, 0.576, 0.5957], ["Al", 0.6947, 0.9885, 0.9094], ["O", 0.2021, 0.2219, 0.7953], ["Al", 0.0556, 0.1987, 0.8194], ["Al", 0.9688, 0.8516, 0.9095], ["Al", 0.427, 0.8984, 0.6558], ["O", 0.6577, 0.1443, 0.8979], ["Al", 0.9725, 0.7864, 0.474], ["O", 0.2833, 0.3951, 0.6985], ["Al", 0.4096, 0.8685, 0.9318], ["Al", 0.7236, 0.4735, 0.719], ["N", 0.0858, 0.6588, 0.4456], ["O", 0.6917, 0.7016, 0.5388], ["Al", 0.8612, 0.6535, 0.7854], ["N", 0.4992, 0.1795, 0.8232], ["O", 0.9247, 0.2596, 0.7143], ["O", 0.1487, 0.8706, 0.8022], ["O", 0.6457, 0.9293, 0.8309]]}, "structure_after_r2scan": {"lattice_angstrom": [[10.88, 0.0, 0.0], [0.0, 10.88, 0.0], [0.0, 0.0, 32.114]], "sites_fractional": [["Si", 0.0404, 0.0217, 0.4255], ["Si", 0.2342, 0.24, 0.4272], ["Si", 0.0138, 0.5253, 0.4233], ["Si", 0.2237, 0.7316, 0.4231], ["Si", 0.5297, 0.0331, 0.422], ["Si", 0.7353, 0.2386, 0.4176], ["Si", 0.5179, 0.5403, 0.4311], ["Si", 0.7352, 0.732, 0.4229], ["Si", 0.1278, 0.3802, 0.3837], ["Si", 0.3756, 0.1331, 0.3832], ["Si", 0.1335, 0.8818, 0.38], ["Si", 0.3713, 0.6238, 0.3834], ["Si", 0.6154, 0.3856, 0.3839], ["Si", 0.883, 0.1214, 0.3831], ["Si", 0.6275, 0.8778, 0.3825], ["Si", 0.8671, 0.6207, 0.3797], ["Si", 0.0014, 0.2522, 0.3401], ["Si", 0.2576, 0.0048, 0.3384], ["Si", 0.001, 0.7509, 0.3398], ["Si", 0.2525, 0.4995, 0.339], ["Si", 0.4993, 0.2557, 0.3395], ["Si", 0.7545, 0.9998, 0.3394], ["Si", 0.4983, 0.7523, 0.3403], ["Si", 0.7455, 0.4955, 0.3382], ["Si", 0.125, 0.125, 0.2964], ["Si", 0.375, 0.375, 0.2964], ["Si", 0.125, 0.625, 0.2964], ["Si", 0.375, 0.875, 0.2964], ["Si", 0.625, 0.125, 0.2964], ["Si", 0.875, 0.375, 0.2964], ["Si", 0.625, 0.625, 0.2964], ["Si", 0.875, 0.875, 0.2964], ["Si", 0.0, 0.0, 0.2541], ["Si", 0.25, 0.25, 0.2541], ["Si", 0.0, 0.5, 0.2541], ["Si", 0.25, 0.75, 0.2541], ["Si", 0.5, 0.0, 0.2541], ["Si", 0.75, 0.25, 0.2541], ["Si", 0.5, 0.5, 0.2541], ["Si", 0.75, 0.75, 0.2541], ["Si", 0.125, 0.375, 0.2117], ["Si", 0.375, 0.125, 0.2117], ["Si", 0.125, 0.875, 0.2117], ["Si", 0.375, 0.625, 0.2117], ["Si", 0.625, 0.375, 0.2117], ["Si", 0.875, 0.125, 0.2117], ["Si", 0.625, 0.875, 0.2117], ["Si", 0.875, 0.625, 0.2117], ["Si", 0.0, 0.25, 0.1694], ["Si", 0.25, 0.0, 0.1694], ["Si", 0.0, 0.75, 0.1694], ["Si", 0.25, 0.5, 0.1694], ["Si", 0.5, 0.25, 0.1694], ["Si", 0.75, 0.0, 0.1694], ["Si", 0.5, 0.75, 0.1694], ["Si", 0.75, 0.5, 0.1694], ["Si", 0.125, 0.125, 0.127], ["Si", 0.375, 0.375, 0.127], ["Si", 0.125, 0.625, 0.127], ["Si", 0.375, 0.875, 0.127], ["Si", 0.625, 0.125, 0.127], ["Si", 0.875, 0.375, 0.127], ["Si", 0.625, 0.625, 0.127], ["Si", 0.875, 0.875, 0.127], ["Si", 0.0005, 0.9984, 0.0849], ["Si", 0.2492, 0.2532, 0.0831], ["Si", 0.0011, 0.4954, 0.0835], ["Si", 0.2491, 0.7539, 0.0844], ["Si", 0.499, 0.9989, 0.083], ["Si", 0.7504, 0.2506, 0.0839], ["Si", 0.4934, 0.5015, 0.0867], ["Si", 0.7525, 0.7497, 0.0831], ["Si", 0.1233, 0.3733, 0.0369], ["Si", 0.37, 0.1251, 0.0409], ["Si", 0.1247, 0.8786, 0.0411], ["Si", 0.3705, 0.6234, 0.043], ["Si", 0.607, 0.37, 0.0456], ["Si", 0.883, 0.1251, 0.0412], ["Si", 0.6286, 0.8764, 0.039], ["Si", 0.8709, 0.6124, 0.0409], ["Si", 0.0267, 0.219, 0.9937], ["Si", 0.2294, 0.0233, 0.9971], ["Si", 0.0069, 0.736, 0.0031], ["Si", 0.2266, 0.5271, 0.9966], ["Si", 0.5043, 0.2373, 0.9975], ["Si", 0.7304, 0.0365, 0.9996], ["Si", 0.5274, 0.714, 0.0039], ["Si", 0.7179, 0.4977, 0.0027], ["O", 0.5309, 0.9365, 0.9063], ["Al", 0.601, 0.0583, 0.8085], ["Al", 0.2423, 0.2902, 0.7444], ["N", 0.7131, 0.8217, 0.7111], ["O", 0.0041, 0.0416, 0.8107], ["O", 0.8759, 0.2702, 0.5382], ["Al", 0.6636, 0.5746, 0.8309], ["Al", 0.9784, 0.3306, 0.9019], ["O", 0.6525, 0.6992, 0.627], ["O", 0.0689, 0.9612, 0.8974], ["O", 0.7809, 0.1327, 0.6005], ["O", 0.0228, 0.9365, 0.4667], ["O", 0.1267, 0.4134, 0.7488], ["Hf", 0.9948, 0.1583, 0.5814], ["Hf", 0.2049, 0.8755, 0.8605], ["Al", 0.3385, 0.259, 0.8201], ["Al", 0.2201, 0.1066, 0.6556], ["Al", 0.5408, 0.6074, 0.6553], ["Al", 0.881, 0.8429, 0.7232], ["O", 0.9173, 0.7926, 0.7738], ["O", 0.677, 0.324, 0.7413], ["O", 0.7385, 0.4143, 0.9607], ["O", 0.3196, 0.2259, 0.63], ["O", 0.5868, 0.9896, 0.6608], ["Al", 0.0766, 0.8147, 0.5626], ["Al", 0.4292, 0.8988, 0.7646], ["O", 0.916, 0.7275, 0.6842], ["Al", 0.9862, 0.4315, 0.7752], ["Al", 0.7291, 0.2306, 0.5606], ["O", 0.8268, 0.9038, 0.6367], ["O", 0.8134, 0.8724, 0.8924], ["O", 0.5161, 0.5939, 0.5567], ["O", 0.1097, 0.6327, 0.9805], ["O", 0.675, 0.374, 0.5834], ["Al", 0.3485, 0.4131, 0.5025], ["O", 0.619, 0.5742, 0.7043], ["O", 0.7786, 0.5091, 0.5135], ["Al", 0.129, 0.5932, 0.9239], ["O", 0.3612, 0.9084, 0.7136], ["Hf", 0.4475, 0.1616, 0.8898], ["O", 0.3737, 0.0584, 0.5589], ["Al", 0.3145, 0.2113, 0.572], ["Al", 0.5876, 0.7684, 0.574], ["O", 0.9363, 0.3225, 0.6183], ["O", 0.0693, 0.216, 0.8772], ["Hf", 0.531, 0.0094, 0.5264], ["O", 0.9963, 0.4636, 0.475], ["O", 0.1577, 0.2163, 0.566], ["Al", 0.9808, 0.6054, 0.8594], ["O", 0.6145, 0.165, 0.5319], ["O", 0.1313, 0.1355, 0.44], ["O", 0.6925, 0.6526, 0.7808], ["Al", 0.1432, 0.1005, 0.9108], ["O", 0.4837, 0.9934, 0.4682], ["O", 0.1897, 0.163, 0.7088], ["Al", 0.5197, 0.4427, 0.5794], ["Al", 0.6588, 0.9836, 0.7126], ["N", 0.1348, 0.1259, 0.969], ["O", 0.9429, 0.2698, 0.9525], ["Al", 0.9478, 0.3677, 0.6705], ["Al", 0.6328, 0.595, 0.504], ["O", 0.2815, 0.0536, 0.8835], ["Al", 0.3266, 0.9154, 0.5847], ["O", 0.3045, 0.9517, 0.9608], ["O", 0.2892, 0.303, 0.4695], ["Al", 0.4922, 0.8401, 0.8577], ["Al", 0.7366, 0.7872, 0.8542], ["O", 0.2375, 0.5349, 0.5175], ["N", 0.3426, 0.3119, 0.8732], ["O", 0.7991, 0.3049, 0.4565], ["O", 0.826, 0.7821, 0.4591], ["O", 0.0613, 0.7786, 0.6207], ["O", 0.0022, 0.96, 0.7271], ["O", 0.7816, 0.078, 0.7236], ["N", 0.1943, 0.668, 0.7005], ["O", 0.6364, 0.1344, 0.4331], ["Al", 0.5606, 0.3078, 0.7891], ["O", 0.8293, 0.3052, 0.8836], ["Al", 0.8104, 0.4319, 0.611], ["O", 0.242, 0.8039, 0.5558], ["O", 0.5624, 0.9926, 0.7581], ["N", 0.4686, 0.5186, 0.4831], ["O", 0.3938, 0.3245, 0.7709], ["O", 0.0498, 0.498, 0.6704], ["Al", 0.175, 0.5053, 0.7066], ["O", 0.6325, 0.615, 0.9901], ["O", 0.5886, 0.7077, 0.8557], ["O", 0.4002, 0.3443, 0.553], ["Al", 0.7702, 0.7626, 0.6584], ["N", 0.9199, 0.2932, 0.7983], ["O", 0.0225, 0.4863, 0.8973], ["N", 0.9987, 0.7019, 0.5259], ["N", 0.6319, 0.6393, 0.4471], ["O", 0.4037, 0.9054, 0.8178], ["O", 0.4566, 0.7366, 0.7544], ["Hf", 0.3669, 0.6886, 0.5161], ["O", 0.4898, 0.8162, 0.5279], ["Al", 0.846, 0.6335, 0.5456], ["O", 0.9459, 0.8025, 0.9634], ["N", 0.6384, 0.1595, 0.9888], ["Al", 0.7743, 0.305, 0.8322], ["Al", 0.3513, 0.3814, 0.9231], ["Al", 0.7058, 0.0008, 0.617], ["Al", 0.989, 0.932, 0.6243], ["Al", 0.8642, 0.38, 0.4965], ["O", 0.0084, 0.5613, 0.8071], ["O", 0.299, 0.7623, 0.4665], ["Al", 0.3706, 0.3636, 0.6531], ["N", 0.0511, 0.0793, 0.6466], ["O", 0.3031, 0.9766, 0.6369], ["N", 0.6455, 0.4125, 0.8239], ["N", 0.0143, 0.9717, 0.5698], ["O", 0.716, 0.1724, 0.801], ["Al", 0.0232, 0.11, 0.7022], ["O", 0.4491, 0.7297, 0.6735], ["Al", 0.3362, 0.7418, 0.7126], ["O", 0.7828, 0.0312, 0.9496], ["N", 0.4546, 0.2728, 0.9478], ["N", 0.0778, 0.7215, 0.8876], ["O", 0.7959, 0.4336, 0.6679], ["Al", 0.0329, 0.9144, 0.7815], ["Al", 0.0931, 0.5812, 0.499], ["O", 0.3525, 0.7969, 0.8869], ["Al", 0.6116, 0.706, 0.7379], ["N", 0.2565, 0.499, 0.9448], ["Hf", 0.7426, 0.2419, 0.9407], ["O", 0.6437, 0.9315, 0.5731], ["N", 0.4763, 0.468, 0.6333], ["O", 0.465, 0.7451, 0.9604], ["N", 0.821, 0.6447, 0.8456], ["Al", 0.06, 0.6724, 0.6644], ["O", 0.8639, 0.5128, 0.7477], ["O", 0.4534, 0.8354, 0.6048], ["Al", 0.8078, 0.2144, 0.7531], ["O", 0.8653, 0.5714, 0.5947], ["Al", 0.6932, 0.9886, 0.9039], ["O", 0.1938, 0.2238, 0.7961], ["Al", 0.046, 0.1904, 0.8203], ["Al", 0.9681, 0.842, 0.9122], ["Al", 0.4417, 0.8945, 0.6576], ["O", 0.6465, 0.1454, 0.8951], ["Al", 0.9763, 0.7865, 0.4733], ["O", 0.2897, 0.3904, 0.6976], ["Al", 0.4064, 0.8636, 0.9343], ["Al", 0.7314, 0.4614, 0.7177], ["N", 0.0906, 0.6572, 0.4451], ["O", 0.7066, 0.7117, 0.5389], ["Al", 0.8635, 0.6403, 0.7876], ["N", 0.4849, 0.1694, 0.8244], ["O", 0.9414, 0.253, 0.7107], ["O", 0.1627, 0.8482, 0.8026], ["O", 0.6514, 0.9298, 0.84]]}, "definitions": "The barrier for holes is the channel's valence edge less the insulator's, and that for electrons is the insulator's conduction edge less the channel's. By our own rule, the glass's valence edge passes over one filled level for every 20 anions, which in oxides usually puts it 0.2 to 0.7 eV under the highest, and with nitrogen can put it further. Its conduction edge passes over up to as many empty levels that are spread over fewer than ten atoms.", "run_times": ["r²SCAN and HSE06 on the channel's crystal in our DFT code (8 atoms): 26 s on 16 vCPUs (Intel Xeon).", "melt, quench and vibrations of the glass with PET-MAD, 6 runs (123 atoms): 1,410 to 1,506 s each on 4 vCPUs (Intel Xeon).", "r²SCAN relaxation of the glass in our DFT code, 6 runs (123 atoms): 145 to 904 s each on 16 vCPUs (AMD EPYC, Intel Xeon).", "levels of the glass in our DFT code, once with HSE06 and twice with dielectric-dependent PBE0, 6 runs (123 atoms): 229 to 490 s each on 16 vCPUs (AMD EPYC, Intel Xeon).", "melt and quench of the insulator on the channel with PET-MAD, 10 runs (240 atoms): 1,121 to 1,527 s each on 16 vCPUs (AMD EPYC).", "r²SCAN relaxation of the stack in our DFT code, 10 runs (240 atoms): 83 to 247 s each on 16 vCPUs (AMD EPYC, Intel Xeon)."]}